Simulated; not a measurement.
{"material": "PbI₂ on WSi₂N₄", "family": "stacked monolayers of unlike semiconductors", "design": {"first": "WSi2N4", "second": "PbI2"}, "what": "The band offsets of one monolayer on another. The barrier for an electron is the second sheet's conduction edge less the first's, and for a hole the first's valence edge less the second's. Where a sheet's two faces are of different elements, the one named last faces the other sheet. A polar sheet's free structure may be given either way up. No sheet's stability was tested. Structures are Cartesian, in Å.", "method": "The programs are VASP 6.6.1 (our patched build r9) and our DFT code, both without spin polarisation. Each free sheet is relaxed in r²SCAN+rVV10 in VASP, within its structure type, after a rough relaxation in PBEsol. Its band edges against the vacuum are from HSE06 in VASP, plus a shift by spin–orbit coupling. Its r²SCAN edges, which are given for comparison, are also VASP's, without the coupling. For WSi₂N₄, the spin–orbit shift is from r²SCAN in VASP. For PbI₂, the spin–orbit shift is the difference between HSE06's bands with and without the coupling, in our DFT code. That sheet's bands are then interpolated onto a finer k-mesh, with the help of r²SCAN's bands with the coupling, also from our DFT code. A slightly strained common cell gives the spacing, the binding and the dipole that joining makes, which is added to the offsets. The stack is relaxed in r²SCAN+rVV10 in VASP, with no dipole correction. Its binding and dipole are from single points in r²SCAN+rVV10 in our DFT code, with a dipole correction and without spin–orbit coupling. The common cell stands for a twisted or incommensurate stack, on which the spacing and binding depend. The sheets' mixing of states and screening of each other are left out, as are excitons, and an alloy is one ordered cell. The check against measurements used only VASP, with spin–orbit shifts from r²SCAN, so the steps in our DFT code are untested against measurement.", "check_against_measurements": {"summary": "No barrier for electrons was scored against a measurement in this family. Five between dichalcogenides of Mo, W or Pt were missed by 0.07 eV on average (Baranowski 2017, Li 2021, Catanzaro 2023, Zhao 2024, Zhang 2025). The one that was found for another sheet, from MoS₂ into BN, is converted from two measurements for holes that disagree (Xing 2020, Huberich 2026), and the calculation is 1.3 eV under their mean. The barrier for holes failed its check, mostly through doubtful measurements that it missed by up to 2.8 eV, as from WSe₂ into SnS₂ (Zribi 2019). It was 0.4 to 0.5 eV too small into BN from three dichalcogenides (Ulstrup 2019, Sushko 2020, Magorrian 2022), and 0.4 too large from MoSe₂ into PbI₂ (Xiao 2020). From WS₂ into GaS it is 0.97 eV, against 0.58 for stoichiometric GaS and 0.92 for a sulphur-poor film (Lu 2021). The least change below is a guess from those misses. No binding energy was checked.", "properties": {"barrier for electrons": {"bar": "unchecked", "least_change_taken_as_resolved": "0.6 eV"}}, "failed": {"barrier for holes": "an error in a change of 1.12 eV, against a bar of 0.35 and 1.07 for predicting no change, mostly through three doubtful measurements among nine"}}, "first": {"name": "WSi2N4", "formula": "WSi2N4", "structure_type": "seven planes, like MoSi₂N₄", "edges_against_the_facing_vacuum_eV": {"r2SCAN": {"valence": -5.199, "conduction": -2.913}, "HSE06": {"valence": -5.583, "conduction": -2.824}, "HSE06_with_spin_orbit_shift": {"valence": -5.598, "conduction": -2.868}}, "edges_in_this_cell's_zone": ["Γ", "K"], "gap_eV": 2.73, "least_direct_gap_eV": 2.76, "vacuum_rise_from_far_to_facing_side_eV": 0.0, "before_relaxing": {"symbols": ["N", "Si", "N", "W", "N", "Si", "N"], "cell": [[2.9484, 0.0, 0.0], [-1.4742, 2.553389, 0.0], [0.0, 0.0, 21.318539]], "positions": [[1.4742, 0.85113, 7.0], [0.0, 1.70226, 7.643982], [0.0, 1.70226, 9.463982], [0.0, 0.0, 10.659269], [0.0, 1.70226, 11.854557], [0.0, 1.70226, 13.674557], [1.4742, 0.85113, 14.318539]]}, "relaxed": {"symbols": ["N", "Si", "N", "W", "N", "Si", "N"], "cell": [[2.895136, 0.0, 0.0], [-1.447568, 2.507261, 0.0], [0.0, 0.0, 20.969224]], "positions": [[1.447568, 0.835754, 7.0], [0.0, 1.671507, 7.492922], [0.0, 1.671507, 9.227917], [0.0, -0.0, 10.484612], [0.0, 1.671507, 11.741307], [0.0, 1.671507, 13.476302], [1.447568, 0.835754, 13.969224]]}}, "second": {"name": "PbI2", "formula": "PbI2", "structure_type": "octahedra, like CdI₂", "edges_against_the_facing_vacuum_eV": {"r2SCAN": {"valence": -6.648, "conduction": -3.652}, "HSE06": {"valence": -6.923, "conduction": -3.611}, "HSE06_with_spin_orbit_shift": {"valence": -6.747, "conduction": -4.297}}, "edges_in_this_cell's_zone": ["0.29 Å⁻¹ from Γ", "Γ"], "gap_eV": 2.45, "least_direct_gap_eV": 2.702, "vacuum_rise_from_far_to_facing_side_eV": 0.0, "before_relaxing": {"symbols": ["I", "Pb", "I"], "cell": [[4.4902, 0.0, 0.0], [-2.2451, 3.888627, 0.0], [0.0, 0.0, 17.543427]], "positions": [[0.0, 2.592418, 7.0], [0.0, 0.0, 8.771713], [2.2451, 1.296209, 10.543427]]}, "relaxed": {"symbols": ["I", "Pb", "I"], "cell": [[4.564774, 0.0, 0.0], [-2.282387, 3.95321, 0.0], [0.0, 0.0, 17.767776]], "positions": [[-0.0, 2.635473, 7.0], [-0.0, 0.0, 8.883888], [2.282387, 1.317737, 10.767776]]}}, "alignment": "type II, with electrons in PbI₂ and holes in WSi₂N₄, 1.36 eV apart", "barriers_from_first_into_second_eV": {"electron": -1.373, "hole": 1.092}, "stack": {"principal_strains": [[0.0162, 0.0162], [-0.0155, -0.0155]], "spacing_A": 3.519, "rigid_binding_meV_per_A2": 12.86, "rise_of_second_sheet_by_the_dipole_eV": 0.056, "before_relaxing": {"symbols": ["N", "Si", "N", "W", "N", "Si", "N", "N", "Si", "N", "W", "N", "Si", "N", "N", "Si", "N", "W", "N", "Si", "N", "N", "Si", "N", "W", "N", "Si", "N", "N", "Si", "N", "W", "N", "Si", "N", "N", "Si", "N", "W", "N", "Si", "N", "N", "Si", "N", "W", "N", "Si", "N", "I", "Pb", "I", "I", "Pb", "I", "I", "Pb", "I"], "cell": [[7.784091, 0.0, 0.0], [3.892045, 6.741221, 0.0], [0.0, 0.0, 28.067]], "positions": [[8.340097, 6.0992, 7.0], [7.784091, 4.494147, 7.492922], [7.784091, 4.494147, 9.227917], [9.452111, 4.815158, 10.484612], [7.784091, 4.494147, 11.741307], [7.784091, 4.494147, 13.476302], [8.340097, 6.0992, 13.969224], [6.116071, 4.173137, 7.0], [5.560065, 2.568084, 7.492922], [5.560065, 2.568084, 9.227917], [7.228085, 2.889095, 10.484612], [5.560065, 2.568084, 11.741307], [5.560065, 2.568084, 13.476302], [6.116071, 4.173137, 13.969224], [3.892045, 2.247074, 7.0], [3.336039, 0.642021, 7.492922], [3.336039, 0.642021, 9.227917], [5.004059, 0.963032, 10.484612], [3.336039, 0.642021, 11.741307], [3.336039, 0.642021, 13.476302], [3.892045, 2.247074, 13.969224], [1.668019, 0.32101, 7.0], [5.004059, 5.457179, 7.492922], [5.004059, 5.457179, 9.227917], [6.672078, 5.77819, 10.484612], [5.004059, 5.457179, 11.741307], [5.004059, 5.457179, 13.476302], [1.668019, 0.32101, 13.969224], [3.336039, 5.136168, 7.0], [2.780033, 3.531116, 7.492922], [2.780033, 3.531116, 9.227917], [4.448052, 3.852126, 10.484612], [2.780033, 3.531116, 11.741307], [2.780033, 3.531116, 13.476302], [3.336039, 5.136168, 13.969224], [8.896104, 3.210105, 7.0], [8.340098, 1.605053, 7.492922], [8.340098, 1.605053, 9.227917], [2.224026, 1.926063, 10.484612], [8.340098, 1.605053, 11.741307], [8.340098, 1.605053, 13.476302], [8.896104, 3.210105, 13.969224], [6.672078, 1.284042, 7.0], [10.008117, 6.420211, 7.492922], [10.008117, 6.420211, 9.227917], [0.0, 0.0, 10.484612], [10.008117, 6.420211, 11.741307], [10.008117, 6.420211, 13.476302], [6.672078, 1.284042, 13.969224], [6.796743, 2.417074, 21.067], [8.094091, 4.664147, 19.183112], [5.499394, 4.664147, 17.299224], [2.904697, 0.17, 21.067], [4.202046, 2.417074, 19.183112], [1.607348, 2.417073, 17.299224], [2.904697, 4.664148, 21.067], [0.31, 0.17, 19.183112], [5.499394, 0.17, 17.299224]]}, "relaxed": {"symbols": ["N", "Si", "N", "W", "N", "Si", "N", "N", "Si", "N", "W", "N", "Si", "N", "N", "Si", "N", "W", "N", "Si", "N", "N", "Si", "N", "W", "N", "Si", "N", "N", "Si", "N", "W", "N", "Si", "N", "N", "Si", "N", "W", "N", "Si", "N", "N", "Si", "N", "W", "N", "Si", "N", "I", "Pb", "I", "I", "Pb", "I", "I", "Pb", "I"], "cell": [[7.784091, 0.0, 0.0], [3.892045, 6.741221, 0.0], [0.0, 0.0, 28.255897]], "positions": [[8.339288, 6.099431, 7.00014], [7.783882, 4.494034, 7.476031], [7.784052, 4.49416, 9.214198], [9.452774, 4.815506, 10.457491], [7.784359, 4.494618, 11.697399], [7.784124, 4.494233, 13.433648], [8.338832, 6.098111, 13.908461], [6.116011, 4.17241, 7.0], [5.560414, 2.567746, 7.475426], [5.560069, 2.567923, 9.213524], [7.228143, 2.888425, 10.457238], [5.559511, 2.567431, 11.700164], [5.56044, 2.567608, 13.437163], [6.117449, 4.172303, 13.902325], [3.891836, 2.247005, 7.000921], [3.335479, 0.641593, 7.475497], [3.33589, 0.641939, 9.213659], [5.004301, 0.962485, 10.457913], [3.336121, 0.642427, 11.701835], [3.33593, 0.642149, 13.439858], [3.892622, 2.247234, 13.916208], [1.667843, 0.321247, 7.000348], [5.003988, 5.457106, 7.476028], [5.004359, 5.457304, 9.21419], [6.671478, 5.778617, 10.457451], [5.003315, 5.458168, 11.700714], [5.005342, 5.457892, 13.438783], [1.66757, 0.321865, 13.914722], [3.336171, 5.136015, 7.000495], [2.779765, 3.531555, 7.475482], [2.779988, 3.531131, 9.213645], [4.448182, 3.852534, 10.457799], [2.780656, 3.53093, 11.701335], [2.780457, 3.531385, 13.439155], [3.336892, 5.136061, 13.91537], [8.896523, 3.210466, 7.000156], [8.33991, 1.604995, 7.475967], [8.339736, 1.605183, 9.214114], [2.223683, 1.925959, 10.457877], [8.340127, 1.604052, 11.699951], [8.339185, 1.606073, 13.437823], [8.895351, 3.211874, 13.904094], [6.67161, 1.28376, 7.000282], [10.007928, 6.420008, 7.476077], [10.008062, 6.419735, 9.214269], [-7e-05, -2.7e-05, 10.45669], [10.008926, 6.420162, 11.701365], [10.008313, 6.419046, 13.440333], [6.672582, 1.284347, 13.912339], [6.796418, 2.418121, 21.255897], [8.094116, 4.664832, 19.342101], [5.495974, 4.667631, 17.430747], [2.905601, 0.169848, 21.255359], [4.201334, 2.416739, 19.342423], [1.609427, 2.413457, 17.429312], [2.90402, 4.663317, 21.255367], [0.310618, 0.169755, 19.341348], [5.500826, 0.17013, 17.427294]]}}, "run_times": ["HSE06 bands of a free sheet in our DFT code, on 12×12 k-points (3 atoms): 80 s on 16 vCPUs (Intel Xeon).", "HSE06 bands of a free sheet with spin–orbit coupling in our DFT code, on 12×12 k-points (3 atoms): 552 s on 16 vCPUs (Intel Xeon).", "r²SCAN bands of a free sheet with spin–orbit coupling in our DFT code, on 24×24 k-points (3 atoms): 36 s on 16 vCPUs (Intel Xeon).", "single point in r²SCAN+rVV10, in our DFT code, 3 runs (9 to 58 atoms): 12 to 57 s each on 8 vCPUs (AMD EPYC, Intel Xeon)."]}